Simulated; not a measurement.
{"pair": "N–Y", "atomic_numbers": [7, 39], "series": ["Short-range repulsion between N and another atom", "Short-range repulsion between Y and another atom"], "about": "The energy of two neutral atoms as they're pushed together, over that of the separate atoms in the same method. It sets how an ion scatters and slows in plasma etching, sputtering and implantation. Each value is that of the lowest electronic state found with the nuclei at rest. A real collision can be too fast to stay in that state, and can eject electrons, and in a solid the neighbours change the last few eV.", "method": "All-electron calculations in PySCF, spin-unrestricted, with scalar relativity (spin-free X2C), Gaussian nuclei, density fitting and no spin–orbit coupling. The basis is Dyall's uncontracted all-electron triple-zeta one, to which we added even-tempered diffuse functions, and d and f functions in its gaps. It has no counterpoise correction. Of the functionals, r²SCAN is the main one, and only ωB97M-V has a term for dispersion.", "search": "At each distance r²SCAN searched the spins and the numbers of filled σ, π, δ and φ orbitals, in the like double-zeta basis, with real orbitals and the symmetry C2v. It moved one electron at a time, tried the neighbouring distances' configurations and orbitals, and tried opposite spins on the two atoms. The other methods ranked up to twelve of its configurations within 2 eV of its lowest, in that basis. Its own lowest few and each of theirs were then run in the triple-zeta basis, where each method gives its lowest. They all start from r²SCAN's orbitals, so they can miss a state that it puts higher or lacks, as where Hartree–Fock would part the two spins further, or slide into another of the same symmetry. No solution's stability was tested, so one may be a saddle point, and too high. For each free atom, up to eight within 2 eV were run in every method. A d-block atom was also run from every high-spin filling of its s and d orbitals, and of their hybrids. Under about 100 eV, Hartree–Fock then made a like search of its own for the pair, and gives the lower of its two results. MP2 and CCSD(T) weren't run on that search's states.", "correlated_methods": "CCSD(T) is unrestricted MP2 in the triple-zeta basis, plus the difference between CCSD(T) and MP2 in the double-zeta one, without its highest empty orbitals. For the pair it's the lowest over the configurations that are lowest in r²SCAN, ωB97M-V or MP2. A run with an amplitude over 0.6 has broken down, and isn't counted, for the pair or for an atom. CCSD(T) also needs the same Hartree–Fock determinant in both bases. So under 100 eV it isn't given where a jump in the difference between their MP2 correlation energies suggests otherwise, as at about 0.2% of points. MP2 and CCSD(T) correlate the outer 36 of the 46 electrons, and are given only at distances where a gap still lies between those and the rest. In MP2 tests of four heavy pairs that freeze shallow shells, that raised the repulsion by up to 4% at 20 to 110 eV, and by up to 16% at a few eV.", "formulas": "ZBL, Kr–C and Molière aren't calculations of this pair. They're the general screened Coulomb formulas that simulators of sputtering and implantation use, with the last two on Firsov's screening length, as in SDTrimSP's manual (Mutzke et al., report IPP 2019-02).", "numerical_checks": "A sample of 89 pairs was searched again, about twice as widely. Atoms with open d shells are the hardest to search, and there is one such atom in 39 of those pairs, and two in 14. Of the sample's 1845 distances, the second search was over 0.05 eV lower at 5 (at worst by 0.08 eV, for Mg–La at 2.2 Å, or 4% of its energy of 2.11 eV), and the first at 4 (at worst by 0.12 eV, for Br–Zr at 2 Å, or 7.1% of its energy of -1.67 eV). At 24 test geometries of 12 pairs, a much finer grid, exact integrals on the same density, and dropping fewer nearly dependent functions each moved r²SCAN's repulsion by at most 0.004 eV, and at most 0.7%.", "lab_check": "This sort of pair hasn't been checked against measurements, which we have only for pairs of noble gases. Pairs of noble gases missed our check against 26 curves of 14 pairs, which were fitted to the scattering of fast beams between 1954 and 1974, and mostly come from one review (Leonas, Sov. Phys. Usp. 15, 266 (1973)). At the middles of those curves, from 0.4 to 78 eV, r²SCAN's closest approach is off by a mean 5.4% (the mark was 5%, the signed mean is +3.7% and the worst 13%), CCSD(T)'s by 5.4% and the ZBL formula's by 9.7%. In its changes between pairs, of a mean 0.61 Å, r²SCAN is off by 21% (the mark was a third), with the right sign in 219 of the 222 over 0.1 Å.", "free_atoms_in_r²SCAN": {"N": {"spin": 3, "highest_filled_level_eV": -8.89}, "Y": {"spin": 1, "highest_filled_level_eV": -3.2}}, "energies_eV": [{"distance_Å": 0.15, "r²SCAN": 9086.1, "LDA": 9077.0, "PBE0": 9084.4, "ωB97M-V": 9087.0, "Hartree–Fock": 9091.7, "MP2": 9085.3, "CCSD(T)": 9086.4, "ZBL": 9247.4, "Kr–C": 9221.8, "Molière": 8845.9}, {"distance_Å": 0.2, "r²SCAN": 5303.6, "LDA": 5294.6, "PBE0": 5302.3, "ωB97M-V": 5304.7, "Hartree–Fock": 5310.4, "MP2": 5303.5, "CCSD(T)": 5304.6, "ZBL": 5334.9, "Kr–C": 5351.8, "Molière": 5170.3}, {"distance_Å": 0.25, "r²SCAN": 3426.2, "LDA": 3417.7, "PBE0": 3426.1, "ωB97M-V": 3428.6, "Hartree–Fock": 3437.3, "MP2": 3429.4, "CCSD(T)": 3430.7, "ZBL": 3341.4, "Kr–C": 3387.0, "Molière": 3322.6}, {"distance_Å": 0.3, "r²SCAN": 2275.1, "LDA": 2267.7, "PBE0": 2274.4, "ωB97M-V": 2276.1, "Hartree–Fock": 2283.3, "MP2": 2276.2, "CCSD(T)": 2277.2, "ZBL": 2211.5, "Kr–C": 2267.1, "Molière": 2277.4}, {"distance_Å": 0.35, "r²SCAN": 1554.1, "LDA": 1548.0, "PBE0": 1553.5, "ωB97M-V": 1555.0, "Hartree–Fock": 1560.7, "MP2": 1554.6, "CCSD(T)": 1555.4, "ZBL": 1524.5, "Kr–C": 1578.5, "Molière": 1634.2}, {"distance_Å": 0.4, "r²SCAN": 1093.9, "LDA": 1088.6, "PBE0": 1093.6, "ωB97M-V": 1094.9, "Hartree–Fock": 1099.8, "MP2": 1094.3, "CCSD(T)": 1095.1, "ZBL": 1084.8, "Kr–C": 1132.1, "Molière": 1212.4}, {"distance_Å": 0.45, "r²SCAN": 792.7, "LDA": 787.9, "PBE0": 792.4, "ωB97M-V": 793.8, "Hartree–Fock": 798.1, "MP2": 793.1, "CCSD(T)": 793.9, "ZBL": 792.0, "Kr–C": 831.2, "Molière": 921.9}, {"distance_Å": 0.5, "r²SCAN": 589.5, "LDA": 585.1, "PBE0": 589.3, "ωB97M-V": 590.6, "Hartree–Fock": 594.6, "MP2": 590.0, "CCSD(T)": 590.8, "ZBL": 590.6, "Kr–C": 622.2, "Molière": 714.2}, {"distance_Å": 0.6, "r²SCAN": 343.2, "LDA": 339.6, "PBE0": 343.1, "ωB97M-V": 344.2, "Hartree–Fock": 348.0, "MP2": 343.8, "CCSD(T)": 344.6, "ZBL": 345.4, "Kr–C": 365.3, "Molière": 445.8}, {"distance_Å": 0.7, "r²SCAN": 202.9, "LDA": 199.8, "PBE0": 202.7, "ωB97M-V": 203.7, "Hartree–Fock": 207.1, "MP2": 203.5, "CCSD(T)": 204.0, "ZBL": 212.7, "Kr–C": 225.2, "Molière": 288.5}, {"distance_Å": 0.8, "r²SCAN": 118.4, "LDA": 115.5, "PBE0": 118.0, "ωB97M-V": 118.5, "Hartree–Fock": 122.2, "MP2": 118.4, "CCSD(T)": 118.9, "ZBL": 136.1, "Kr–C": 144.2, "Molière": 191.3}, {"distance_Å": 0.9, "r²SCAN": 67.76, "LDA": 65.15, "PBE0": 67.33, "ωB97M-V": 67.69, "Hartree–Fock": 71.24, "MP2": 67.67, "CCSD(T)": 68.27, "ZBL": 89.69, "Kr–C": 95.17, "Molière": 129.0}, {"distance_Å": 1.0, "r²SCAN": 37.87, "LDA": 35.54, "PBE0": 37.45, "ωB97M-V": 37.72, "Hartree–Fock": 41.47, "MP2": 37.76, "CCSD(T)": 38.41, "ZBL": 60.53, "Kr–C": 64.27, "Molière": 88.16}, {"distance_Å": 1.1, "r²SCAN": 20.3, "LDA": 18.18, "PBE0": 19.91, "ωB97M-V": 20.11, "Hartree–Fock": 24.02, "MP2": 20.2, "CCSD(T)": 20.85, "ZBL": 41.66, "Kr–C": 44.22, "Molière": 60.87}, {"distance_Å": 1.2, "r²SCAN": 9.893, "LDA": 7.949, "PBE0": 9.546, "ωB97M-V": 9.706, "Hartree–Fock": 13.65, "MP2": 9.791, "CCSD(T)": 10.46, "ZBL": 29.17, "Kr–C": 30.87, "Molière": 42.39}, {"distance_Å": 1.3, "r²SCAN": 3.641, "LDA": 1.83, "PBE0": 3.366, "ωB97M-V": 3.499, "Hartree–Fock": 7.514, "MP2": 3.521, "CCSD(T)": 4.222, "ZBL": 20.73, "Kr–C": 21.81, "Molière": 29.72}, {"distance_Å": 1.4, "r²SCAN": -0.144, "LDA": -1.858, "PBE0": -0.333, "ωB97M-V": -0.208, "Hartree–Fock": 3.899, "MP2": -0.313, "CCSD(T)": 0.444, "ZBL": 14.93, "Kr–C": 15.55, "Molière": 20.97}, {"distance_Å": 1.5, "r²SCAN": -2.391, "LDA": -4.031, "PBE0": -2.487, "ωB97M-V": -2.349, "Hartree–Fock": 1.808, "MP2": -2.64, "CCSD(T)": -1.802, "ZBL": 10.9, "Kr–C": 11.17, "Molière": 14.87}], "closest_approach": {"about": "The turning point of a head-on collision with that energy in the centre-of-mass frame, by interpolating each method's energies.", "values": [{"energy_eV": 1, "distance_Å": {"r²SCAN": 1.364, "LDA": 1.318, "PBE0": 1.358, "ωB97M-V": 1.361, "MP2": 1.36, "CCSD(T)": 1.382, "ZBL": 2.393, "Kr–C": 2.277, "Molière": 2.323}, "formulas'_errors_in_%_of_r²SCAN's_distance": {"ZBL": 75.4, "Kr–C": 67.0, "Molière": 70.3}, "of_the_methods_but_Hartree–Fock": {"spread_in_%_of_r²SCAN's_distance": 4.6, "against_ZBL": "all stop the atoms closer together"}}, {"energy_eV": 3, "distance_Å": {"r²SCAN": 1.314, "LDA": 1.277, "PBE0": 1.308, "ωB97M-V": 1.311, "Hartree–Fock": 1.436, "MP2": 1.311, "CCSD(T)": 1.327, "ZBL": 1.951, "Kr–C": 1.915, "Molière": 1.981}, "formulas'_errors_in_%_of_r²SCAN's_distance": {"ZBL": 48.5, "Kr–C": 45.8, "Molière": 50.8}, "of_the_methods_but_Hartree–Fock": {"spread_in_%_of_r²SCAN's_distance": 3.9, "against_ZBL": "all stop the atoms closer together"}}, {"energy_eV": 10, "distance_Å": {"r²SCAN": 1.199, "LDA": 1.175, "PBE0": 1.194, "ωB97M-V": 1.196, "Hartree–Fock": 1.253, "MP2": 1.197, "CCSD(T)": 1.206, "ZBL": 1.528, "Kr–C": 1.534, "Molière": 1.617}, "formulas'_errors_in_%_of_r²SCAN's_distance": {"ZBL": 27.5, "Kr–C": 28.0, "Molière": 34.9}, "of_the_methods_but_Hartree–Fock": {"spread_in_%_of_r²SCAN's_distance": 2.5, "against_ZBL": "all stop the atoms closer together"}}, {"energy_eV": 30, "distance_Å": {"r²SCAN": 1.038, "LDA": 1.027, "PBE0": 1.036, "ωB97M-V": 1.038, "Hartree–Fock": 1.06, "MP2": 1.038, "CCSD(T)": 1.041, "ZBL": 1.192, "Kr–C": 1.208, "Molière": 1.297}, "formulas'_errors_in_%_of_r²SCAN's_distance": {"ZBL": 14.8, "Kr–C": 16.3, "Molière": 24.9}, "of_the_methods_but_Hartree–Fock": {"spread_in_%_of_r²SCAN's_distance": 1.4, "against_ZBL": "all stop the atoms closer together"}}, {"energy_eV": 100, "distance_Å": {"r²SCAN": 0.831, "LDA": 0.826, "PBE0": 0.83, "ωB97M-V": 0.831, "Hartree–Fock": 0.837, "MP2": 0.831, "CCSD(T)": 0.832, "ZBL": 0.873, "Kr–C": 0.888, "Molière": 0.967}, "formulas'_errors_in_%_of_r²SCAN's_distance": {"ZBL": 5.1, "Kr–C": 6.9, "Molière": 16.4}, "of_the_methods_but_Hartree–Fock": {"spread_in_%_of_r²SCAN's_distance": 0.7, "against_ZBL": "all stop the atoms closer together"}}, {"energy_eV": 300, "distance_Å": {"r²SCAN": 0.626, "LDA": 0.623, "PBE0": 0.625, "ωB97M-V": 0.626, "Hartree–Fock": 0.628, "MP2": 0.626, "CCSD(T)": 0.626, "ZBL": 0.628, "Kr–C": 0.64, "Molière": 0.691}, "formulas'_errors_in_%_of_r²SCAN's_distance": {"ZBL": 0.4, "Kr–C": 2.3, "Molière": 10.4}, "of_the_methods_but_Hartree–Fock": {"spread_in_%_of_r²SCAN's_distance": 0.5, "against_ZBL": "all stop the atoms closer together"}}, {"energy_eV": 1000, "distance_Å": {"r²SCAN": 0.4135, "LDA": 0.4127, "PBE0": 0.4135, "ωB97M-V": 0.4137, "Hartree–Fock": 0.4144, "MP2": 0.4136, "CCSD(T)": 0.4137, "ZBL": 0.4126, "Kr–C": 0.4197, "Molière": 0.4348}, "formulas'_errors_in_%_of_r²SCAN's_distance": {"ZBL": -0.2, "Kr–C": 1.5, "Molière": 5.1}, "of_the_methods_but_Hartree–Fock": {"spread_in_%_of_r²SCAN's_distance": 0.2, "against_ZBL": "all stop the atoms farther apart"}}, {"energy_eV": 3000, "distance_Å": {"r²SCAN": 0.2659, "LDA": 0.2656, "PBE0": 0.2659, "ωB97M-V": 0.266, "Hartree–Fock": 0.2663, "MP2": 0.266, "CCSD(T)": 0.266, "ZBL": 0.2625, "Kr–C": 0.2645, "Molière": 0.2628}, "formulas'_errors_in_%_of_r²SCAN's_distance": {"ZBL": -1.3, "Kr–C": -0.5, "Molière": -1.2}, "of_the_methods_but_Hartree–Fock": {"spread_in_%_of_r²SCAN's_distance": 0.2, "against_ZBL": "all stop the atoms farther apart"}}]}, "momentum_transfer_cross_section": {"about": "The classical scattering integral of 1 − cos θ over the impact area, at that energy in the centre-of-mass frame, by our own quadrature. A calculated curve counts only where it's positive, so the pair's attraction is left out. The nuclear stopping is the energy that the moving atom loses to one at rest, integrated over the impact area, and so is that area times half its loss in a head-on collision. It's for the elements' mean masses, and leaves out electronic stopping.", "values": [{"energy_eV": 100, "area_Å²": {"r²SCAN": 2.53, "LDA": 2.5, "PBE0": 2.53, "ωB97M-V": 2.53, "MP2": 2.53, "CCSD(T)": 2.54, "ZBL": 2.92, "Kr–C": 3.02, "Molière": 3.56}, "formulas'_errors_in_%_of_r²SCAN's_area": {"ZBL": 15.4, "Kr–C": 19.3, "Molière": 40.5}, "nuclear_stopping": {"N on Y": {"energy_in_the_laboratory_eV": 116, "eV_Å²": {"r²SCAN": 69.0, "ZBL": 79.6}}, "Y on N": {"energy_in_the_laboratory_eV": 735, "eV_Å²": {"r²SCAN": 438.0, "ZBL": 505.0}}}}, {"energy_eV": 300, "area_Å²": {"r²SCAN": 1.53, "LDA": 1.52, "PBE0": 1.53, "ωB97M-V": 1.54, "MP2": 1.53, "CCSD(T)": 1.54, "ZBL": 1.57, "Kr–C": 1.63, "Molière": 1.93}, "formulas'_errors_in_%_of_r²SCAN's_area": {"ZBL": 2.7, "Kr–C": 6.5, "Molière": 25.9}, "nuclear_stopping": {"N on Y": {"energy_in_the_laboratory_eV": 347, "eV_Å²": {"r²SCAN": 125.0, "ZBL": 129.0}}, "Y on N": {"energy_in_the_laboratory_eV": 2204, "eV_Å²": {"r²SCAN": 794.0, "ZBL": 816.0}}}}, {"energy_eV": 1000, "area_Å²": {"r²SCAN": 0.723, "LDA": 0.72, "PBE0": 0.723, "ωB97M-V": 0.724, "MP2": 0.723, "CCSD(T)": 0.724, "ZBL": 0.716, "Kr–C": 0.743, "Molière": 0.834}, "formulas'_errors_in_%_of_r²SCAN's_area": {"ZBL": -0.9, "Kr–C": 2.8, "Molière": 15.3}, "nuclear_stopping": {"N on Y": {"energy_in_the_laboratory_eV": 1158, "eV_Å²": {"r²SCAN": 197.0, "ZBL": 195.0}}, "Y on N": {"energy_in_the_laboratory_eV": 7347, "eV_Å²": {"r²SCAN": 1250.0, "ZBL": 1240.0}}}}, {"energy_eV": 3000, "area_Å²": {"r²SCAN": 0.317, "LDA": 0.317, "PBE0": 0.317, "ωB97M-V": 0.318, "MP2": 0.318, "CCSD(T)": 0.318, "ZBL": 0.31, "Kr–C": 0.319, "Molière": 0.329}, "formulas'_errors_in_%_of_r²SCAN's_area": {"ZBL": -2.2, "Kr–C": 0.4, "Molière": 3.6}, "nuclear_stopping": {"N on Y": {"energy_in_the_laboratory_eV": 3473, "eV_Å²": {"r²SCAN": 259.0, "ZBL": 254.0}}, "Y on N": {"energy_in_the_laboratory_eV": 22042, "eV_Å²": {"r²SCAN": 1650.0, "ZBL": 1610.0}}}}]}, "electronic_states": {"about": "In r²SCAN. The screening is the energy as a share of the bare nuclei's repulsion. The spin is the excess of electrons with one spin over those with the other, or 2S. Where S² is well over S(S + 1), the determinant mixes several spin states, and its spin needn't be the true ground state's. Other methods' spins are given where their lowest configuration's differs. A dipole is positive if the second atom's end is. The next configuration's energy is over the lowest's, and is given only where one that was run lies within 1 eV. It has to differ in its numbers of σ, π, δ or φ electrons, or of doubly filled orbitals.", "values": [{"distance_Å": 0.15, "screening": 0.347, "electrons": "19 σ, 20 π, 7 δ", "spin": 2, "S²": 2.0, "highest_filled_level_eV": -4.52, "dipole_D": 0.7, "starts_tried": 12}, {"distance_Å": 0.2, "screening": 0.27, "electrons": "19 σ, 20 π, 7 δ", "spin": 2, "S²": 2.0, "highest_filled_level_eV": -4.49, "dipole_D": 0.6, "starts_tried": 14}, {"distance_Å": 0.25, "screening": 0.218, "electrons": "20 σ, 20 π, 6 δ", "spin": 4, "S²": 6.0, "highest_filled_level_eV": -4.65, "dipole_D": 0.33, "starts_tried": 18}, {"distance_Å": 0.3, "screening": 0.174, "electrons": "21 σ, 20 π, 5 δ", "spin": 2, "S²": 2.0, "highest_filled_level_eV": -4.76, "dipole_D": -0.03, "next_configuration_eV": 0.45, "starts_tried": 18}, {"distance_Å": 0.35, "screening": 0.138, "electrons": "21 σ, 20 π, 5 δ", "spin": 2, "S²": 2.01, "highest_filled_level_eV": -4.31, "dipole_D": -0.13, "next_configuration_eV": 0.53, "starts_tried": 17}, {"distance_Å": 0.4, "screening": 0.111, "electrons": "21 σ, 20 π, 5 δ", "spin": 2, "S²": 2.01, "highest_filled_level_eV": -4.2, "dipole_D": 0.31, "starts_tried": 16}, {"distance_Å": 0.45, "screening": 0.0907, "electrons": "21 σ, 20 π, 5 δ", "spin": 2, "S²": 2.01, "highest_filled_level_eV": -3.82, "dipole_D": 0.47, "next_configuration_eV": 0.97, "starts_tried": 16}, {"distance_Å": 0.5, "screening": 0.075, "electrons": "21 σ, 20 π, 5 δ", "spin": 2, "S²": 2.0, "highest_filled_level_eV": -3.49, "dipole_D": 0.39, "next_configuration_eV": 0.89, "starts_tried": 15}, {"distance_Å": 0.6, "screening": 0.0524, "electrons": "21 σ, 20 π, 5 δ", "spin": 2, "S²": 2.0, "highest_filled_level_eV": -3.1, "dipole_D": 0.03, "next_configuration_eV": 0.97, "starts_tried": 15}, {"distance_Å": 0.7, "screening": 0.0361, "electrons": "21 σ, 20 π, 5 δ", "spin": 2, "S²": 2.0, "highest_filled_level_eV": -2.76, "dipole_D": 0.06, "spin_in_other_methods": {"MP2": 0, "CCSD(T)": 0}, "next_configuration_eV": 0.75, "starts_tried": 16}, {"distance_Å": 0.8, "screening": 0.0241, "electrons": "21 σ, 20 π, 5 δ", "spin": 2, "S²": 2.0, "highest_filled_level_eV": -2.21, "dipole_D": 0.96, "spin_in_other_methods": {"LDA": 0, "PBE0": 0, "ωB97M-V": 0, "Hartree–Fock": 0, "MP2": 0, "CCSD(T)": 0}, "next_configuration_eV": 0.13, "starts_tried": 16}, {"distance_Å": 0.9, "screening": 0.0155, "electrons": "22 σ, 20 π, 4 δ", "spin": 0, "S²": 0.0, "highest_filled_level_eV": -2.76, "dipole_D": 1.91, "spin_in_other_methods": {"Hartree–Fock": 2}, "next_configuration_eV": 0.54, "starts_tried": 12}, {"distance_Å": 1.0, "screening": 0.00963, "electrons": "22 σ, 20 π, 4 δ", "spin": 0, "S²": 0.06, "highest_filled_level_eV": -2.75, "dipole_D": 2.12, "spin_in_other_methods": {"Hartree–Fock": 2}, "next_configuration_eV": 0.71, "starts_tried": 12}, {"distance_Å": 1.1, "screening": 0.00568, "electrons": "22 σ, 20 π, 4 δ", "spin": 0, "S²": 0.0, "highest_filled_level_eV": -2.89, "dipole_D": 2.62, "next_configuration_eV": 0.97, "starts_tried": 12}, {"distance_Å": 1.2, "screening": 0.00302, "electrons": "22 σ, 20 π, 4 δ", "spin": 0, "S²": 0.0, "highest_filled_level_eV": -3.06, "dipole_D": 3.18, "starts_tried": 12}, {"distance_Å": 1.3, "screening": 0.0012, "electrons": "22 σ, 20 π, 4 δ", "spin": 0, "S²": 0.0, "highest_filled_level_eV": -3.22, "dipole_D": 3.99, "starts_tried": 12}, {"distance_Å": 1.4, "screening": -5.13e-05, "electrons": "22 σ, 20 π, 4 δ", "spin": 0, "S²": 0.0, "highest_filled_level_eV": -3.33, "dipole_D": 4.93, "starts_tried": 12}, {"distance_Å": 1.5, "screening": -0.000912, "electrons": "22 σ, 20 π, 4 δ", "spin": 0, "S²": 0.0, "highest_filled_level_eV": -3.38, "dipole_D": 5.79, "spin_in_other_methods": {"Hartree–Fock": 2}, "next_configuration_eV": 0.92, "starts_tried": 14}]}, "convergence_with_the_basis": [{"distance_Å": 0.25, "r²SCAN_eV": {"double_zeta": 3442.8, "triple_zeta": 3426.2, "quadruple_zeta": 3425.0}, "triple_over_quadruple_in_%": 0.0}, {"distance_Å": 0.6, "r²SCAN_eV": {"double_zeta": 346.1, "triple_zeta": 343.2, "quadruple_zeta": 342.7}, "triple_over_quadruple_in_%": 0.1}, {"distance_Å": 1.0, "r²SCAN_eV": {"double_zeta": 38.57, "triple_zeta": 37.87, "quadruple_zeta": 37.75}, "triple_over_quadruple_in_%": 0.3}, {"distance_Å": 1.3, "r²SCAN_eV": {"double_zeta": 3.789, "triple_zeta": 3.641, "quadruple_zeta": 3.616}, "triple_over_quadruple_in_%": 0.7}], "against_VASP": {"about": "How close VASP's PAW files can come. These are other runs than those above: r²SCAN without spin and with Fermi smearing of 0.3 eV, for the pair and its atoms, so that both codes treat spin and occupations alike. The values are free energies. VASP had its PBE-made files, a cubic box of 11 Å and the stated cutoff. Its error is against PySCF with all electrons, and includes those of its frozen cores, its overlapping spheres, its cutoff and its box, and that of PySCF's basis. The box's reached 3.5% in tests with Cs, at 3 eV. VASP's error is given as a percentage only where the all-electron repulsion is over 3 eV. A null is a run that didn't converge or finish, as VASP's may not where its spheres overlap far.", "values": [{"distance_Å": 0.7, "all_electrons_eV": 200.0, "VASP_eV": {"N and Y_sv at 400 eV": 175.0, "N_h_GW and Y_sv_GW at 900 eV": 204.1}, "error_in_%": {"N and Y_sv at 400 eV": -12.5, "N_h_GW and Y_sv_GW at 900 eV": 2.0}}, {"distance_Å": 0.8, "all_electrons_eV": 115.2, "VASP_eV": {"N and Y_sv at 400 eV": 102.9, "N_h_GW and Y_sv_GW at 900 eV": 117.6}, "error_in_%": {"N and Y_sv at 400 eV": -10.7, "N_h_GW and Y_sv_GW at 900 eV": 2.1}}, {"distance_Å": 0.9, "all_electrons_eV": 64.67, "VASP_eV": {"N and Y_sv at 400 eV": 62.34, "N_h_GW and Y_sv_GW at 900 eV": 65.69}, "error_in_%": {"N and Y_sv at 400 eV": -3.6, "N_h_GW and Y_sv_GW at 900 eV": 1.6}}, {"distance_Å": 1.0, "all_electrons_eV": 34.81, "VASP_eV": {"N and Y_sv at 400 eV": 37.39, "N_h_GW and Y_sv_GW at 900 eV": 35.17}, "error_in_%": {"N and Y_sv at 400 eV": 7.4, "N_h_GW and Y_sv_GW at 900 eV": 1.0}}, {"distance_Å": 1.1, "all_electrons_eV": 17.25, "VASP_eV": {"N and Y_sv at 400 eV": 20.53, "N_h_GW and Y_sv_GW at 900 eV": 17.34}, "error_in_%": {"N and Y_sv at 400 eV": 19.0, "N_h_GW and Y_sv_GW at 900 eV": 0.5}}, {"distance_Å": 1.2, "all_electrons_eV": 6.857, "VASP_eV": {"N and Y_sv at 400 eV": 9.332, "N_h_GW and Y_sv_GW at 900 eV": 6.854}, "error_in_%": {"N and Y_sv at 400 eV": 36.1, "N_h_GW and Y_sv_GW at 900 eV": -0.1}}, {"distance_Å": 1.3, "all_electrons_eV": 0.609, "VASP_eV": {"N and Y_sv at 400 eV": 2.15, "N_h_GW and Y_sv_GW at 900 eV": 0.59}}, {"distance_Å": 1.4, "all_electrons_eV": -3.183, "VASP_eV": {"N and Y_sv at 400 eV": -2.368, "N_h_GW and Y_sv_GW at 900 eV": -3.204}}, {"distance_Å": 1.5, "all_electrons_eV": -5.449, "VASP_eV": {"N and Y_sv at 400 eV": -5.083, "N_h_GW and Y_sv_GW at 900 eV": -5.47}}, {"distance_Å": 1.6, "all_electrons_eV": -6.717, "VASP_eV": {"N and Y_sv at 400 eV": -6.562, "N_h_GW and Y_sv_GW at 900 eV": -6.731}}, {"distance_Å": 1.8, "all_electrons_eV": -7.467, "VASP_eV": {"N and Y_sv at 400 eV": -7.418, "N_h_GW and Y_sv_GW at 900 eV": -7.462}}, {"distance_Å": 2.0, "all_electrons_eV": -7.017, "VASP_eV": {"N and Y_sv at 400 eV": -6.985, "N_h_GW and Y_sv_GW at 900 eV": -7.002}}]}, "run_times": ["a free atom's levels in PySCF, in r²SCAN and then Hartree–Fock, to choose its frozen core, 2 runs (1 atoms): 2 to 4 s each on 16 vCPUs (AMD EPYC).", "all-electron runs of a free atom in PySCF: a search of its configurations in r²SCAN, and then LDA, PBE0, ωB97M-V, Hartree–Fock, MP2 and CCSD(T), 2 runs (1 atoms): 9 to 431 s each on 16 vCPUs (AMD EPYC).", "all-electron runs of the pair at each distance in PySCF: a search of its configurations in r²SCAN, and then LDA, PBE0, ωB97M-V, Hartree–Fock, MP2 and CCSD(T) (2 atoms): 2,909 s on 32 vCPUs (AMD EPYC).", "a search of the pair's configurations, in all-electron Hartree–Fock in PySCF (2 atoms): 251 s on 16 vCPUs (AMD EPYC).", "all-electron runs of a free atom in PySCF, from each high-spin filling of its s and d orbitals: r²SCAN, LDA, PBE0, ωB97M-V, Hartree–Fock, MP2 and CCSD(T) (1 atoms): 219 s on 16 vCPUs (AMD EPYC).", "all-electron r²SCAN single points without spin in PySCF, of the pair and its atoms (2 atoms): 94 s on 16 vCPUs (AMD EPYC)."]}